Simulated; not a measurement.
{"property": "binding of a point defect to a dislocation", "host": "SiC", "host_structure": "zinc-blende", "dislocation": "90° Shockley partial", "burgers_vector": "1/6⟨112⟩, 1.78 Å long", "line": "⟨110⟩", "glide_plane": "{111}", "core": "Si core", "form": "glide set, with the double-period reconstruction", "defect": "B in place of Si", "series": ["Substitutes for Si, and its vacancy, at the 90° Shockley partial (Si core; double period) in 3C-SiC, by defect", "B in place of Si at the dislocations of 3C-SiC, by dislocation"], "definition": "The defect's energy in the perfect crystal less that at its best place found at the core, each over the same cell without it, so that a positive value means attraction. The defect is defined by the atoms added and removed, and may take any shape. The main value has the Fermi level at the middle of each method's own gap, and on each side the charge that HSE06 makes stable there, among those found. The cores' own bands keep their filling.", "cell": "A periodic cell of 576 atoms, 12.3 Å long along the line, has two straight dislocations of opposite sign, joined by a ribbon of intrinsic stacking fault. Each lies 15 Å from the nearest other, and the cell was strained to cancel its mean stress, except along the line. The two cores are chemically unlike. One dislocation takes the defect.", "method": "Plane-wave PAW DFT in our DFT code, at 0 K, with no vibrations or spin–orbit coupling. Every run has a cutoff of 330 eV (the middle of its fade, and below the program's default for many elements) and Gaussian smearing of 0.01 eV. r²SCAN relaxed the structures, at its own lattice. The values in HSE06 and a dielectric-dependent r²SCAN hybrid (15.3% exact exchange, which is 1/ε∞ in r²SCAN) are single points on those. Each supercell's energy follows our DFT code's search for lower electronic states, magnetic ones included. The reference is a perfect supercell of 576 atoms with the same length along the line. Forces are under 0.02 eV/Å, at the k-point (¼, ¼, ¼). Charged cells have Kumagai and Oba's correction, with r²SCAN's static permittivity (a mean of 9.8), and the two cells are aligned by the potential at the atoms farthest from the cores. A charge counts only where our own test finds its carriers bound to the defect, and not spread through the cell or along a core. A carrier that only a hybrid's own relaxation would trap is missed.", "search": "At the core the learned potential PET-MAD made 64 relaxations, from unlike sites and from random leaps. At each charge of the main search another learned potential relaxed 43 starts. DFT relaxed 31 structures: the lowest of those and some sites picked for their strain or bonding, and at other charges its own lowest and some with a bond opened. The perfect crystal was searched likewise, with 10 in DFT.", "known_errors": "This kind of calculation missed its small check against measurements. In Si, r²SCAN binds neutral O 44% and neutral B 90% more strongly than measured, and neutral Au 53% more weakly, though measurements average over sites. A weaker check of sites, mostly against images of nitride alloys, passed with 9 of 10: in eight cases in GaN, AlN and diamond (four from one experiment) r²SCAN puts the solute on the observed side of the core, as its size alone would, and in GaN it picks the dislocation that gathers more Al, but not the one that gathers more Mg. Binding energies in other hosts, and the charge levels, are unchecked. In 15 repeats, a cell with 1.8 times the atoms changed r²SCAN's binding by 0.025 eV (3%) on average, and by up to 0.08 eV (20%) for a charged dopant in GaAs. In 5, a longer line changed it by 0.016 eV (1%) on average. In 29 random cases, two searches from different seeds, one twice as wide and neither with exchanges of atoms, gave main values within 0.05 eV in 25. For a vacancy and an interstitial in SiC they differed by 0.6 and 0.7 eV (19 and 66%). In 6 cases the energy at some charge differed by over 0.1 eV, so the other charges and the levels are less sure. On 67 bindings in 14 semiconductors, r²SCAN in VASP differed by 0.024 eV (2%) on average, and at most by 0.18 eV (43%), for Cu in InP. That leaves out five in which VASP ended in another spin state, and those in which it gave no value. In 58 tests of r²SCAN, PBEsol and RPBE on small cells, these settings gave forces within 0.5% of those at 600 eV with the default cores.", "charge": {"at_the_core": 1, "in_the_perfect_crystal": -1}, "binding_energy_eV": {"r²SCAN": 1.82, "HSE06": 2.05, "dielectric-dependent r²SCAN hybrid": 1.99}, "agreement": "All find attraction. They span 0.23 eV, or 12% of their mean size.", "by_charge": {"+3": {"r²SCAN at the core": "3 C at 1.59–1.64 Å, 0.0 μB, but not stable while the clean core is neutral, so the core itself may hold these carriers", "r²SCAN in the perfect crystal": "leaves holes in a band"}, "+2": {"r²SCAN at the core": "3 C at 1.60–1.62 Å, 1.0 μB, but not stable while the clean core is neutral, so the core itself may hold these carriers", "r²SCAN in the perfect crystal": "not calculated"}, "+1": {"r²SCAN at the core": "3 C at 1.61–1.62 Å, 0.0 μB", "r²SCAN in the perfect crystal": "4 C at 1.73–1.84 Å, 0.0 μB", "binding_eV": {"r²SCAN": 3.41, "HSE06": 4.06}}, "0": {"r²SCAN at the core": "3 C at 1.61–1.62 Å, 1.0 μB", "r²SCAN in the perfect crystal": "3 C at 1.66 Å, 1.0 μB", "binding_eV": {"r²SCAN": 2.02, "HSE06": 2.05}}, "−1": {"r²SCAN at the core": "3 C + 1 Si at 1.70–2.17 Å, 0.0 μB", "r²SCAN in the perfect crystal": "4 C at 1.77 Å, 0.0 μB", "binding_eV": {"r²SCAN": 0.68, "HSE06": 0.67}}}, "charge_levels": {"about": "Transitions between the charges that count, in eV above the perfect crystal's valence edge, so with no shallow, hydrogen-like ones. HSE06 has only the charges that r²SCAN makes stable, or nearly so, in or near its gap, at the core or in the crystal. The core's are given only within the window in which the clean core stays neutral, as judged by the clean array's bands and by opening a bond to trap two carriers.", "r²SCAN": {"crystal's_gap": 1.72, "in_the_perfect_crystal": {"+1/0": 0.01, "0/−1": 0.13}, "window": [0.52, 1.72], "at_the_core": {"+1/0": 1.4, "0/−1": 1.47}, "binding_eV_with_the_Fermi_level_at_the_window's_ends": [2.5, 0.68]}, "HSE06": {"crystal's_gap": 2.23, "in_the_perfect_crystal": {"0/−1": 0.39}, "window": [0.64, 2.23], "at_the_core": {"+1/−1": 1.8}, "binding_eV_with_the_Fermi_level_at_the_window's_ends": [2.99, 0.67]}}, "by_place": {"about": "r²SCAN's binding at each unlike place that it relaxed, with the charge −1 there and in the perfect crystal.", "columns": ["x from the core's middle (Å)", "y", "the clean site's volume (% over the crystal's)", "nearest atoms", "binding (eV)"], "rows": [[-0.6, 0.8, 10.9, "3 C + 1 Si at 1.70–2.17 Å", 0.68], [2.2, 0.8, 13.9, "3 C + 1 Si at 1.70–2.15 Å", 0.63], [-1.2, 3.2, -5.2, "4 C at 1.71–1.76 Å", 0.39], [-3.2, 0.9, -3.2, "3 C at 1.61–1.62 Å", 0.04], [-3.1, 0.8, 13.0, "3 C at 1.61–1.62 Å", 0.0], [6.9, -7.0, 0.2, "4 C at 1.76–1.78 Å", -0.03, "between the dislocations"]]}, "structures_in_r²SCAN": {"about": "Of the main states. Atoms are given in Å from the guest, with z along the line, and at the core y normal to {111}. The crystal's nearest neighbours are 1.89 Å apart. A Löwdin charge depends on its basis, and suits only a comparison of the two places.", "clean_core": {"period_ang": 6.16, "in_6.16_ang_of_line": {"rings_of_3_4_5_or_7_atoms": {"5": 4, "7": 8}, "atoms_without_their_four_usual_neighbours": {"Si bonded to 3 C and 1 Si": 4}}, "shortest_and_longest_bonds_ang": {"Si–C": [1.84, 2.04], "Si–Si": [2.34, 2.34]}, "least_and_greatest_bond_angle_deg": [94, 134]}, "at_the_core": {"ang_from_the_core's_middle": 3.2, "side": "the extra half-plane's (compressed)", "clean_site's_Voronoi_volume_percent_over_the_crystal's": -3.2, "clean_site's_neighbours": {"C": 4}, "electron's_potential_energy_at_the_clean_site_over_the_far_atoms'_eV": 0.06, "nearest_atoms": "3 C at 1.61–1.62 Å", "ang_off_its_site": 0.48, "host_atoms_that_moved_over_0.3_bonds": 1, "Lowdin_charge_e": 0.17, "moment_added_to_the_cell_muB": 0.0, "charge_correction_eV": 0.09, "atoms": ["B 0.00 0.00 0.00", "C -0.39 -0.78 -1.35", "C 0.15 1.60 -0.05", "C -0.15 -0.75 1.43", "Si -2.17 -0.21 1.50", "Si -2.20 -0.23 -1.54", "Si -0.68 2.33 1.48", "Si -0.68 2.32 -1.59", "Si 0.42 -0.09 -2.91", "Si 1.88 2.29 -0.11", "Si 0.05 -2.67 1.48", "Si 2.72 -0.10 1.40", "Si 0.00 -2.67 -1.53", "C -3.01 -0.89 -0.01", "Si 0.37 -0.04 3.15", "Si 2.56 -0.10 -1.91", "C -2.39 1.66 1.49", "C 3.16 -0.85 -0.21", "C -2.40 1.65 -1.59"]}, "in_the_perfect_crystal": {"nearest_atoms": "4 C at 1.77 Å", "ang_off_its_site": 0.0, "host_atoms_that_moved_over_0.3_bonds": 0, "Lowdin_charge_e": 0.1, "moment_added_to_the_cell_muB": 0.0, "charge_correction_eV": 0.1, "atoms": ["B 0.00 0.00 0.00", "C -1.67 -0.59 0.00", "C 0.00 1.77 0.00", "C 0.83 -0.59 1.44", "C 0.83 -0.59 -1.44", "Si -0.87 2.47 -1.51", "Si -0.87 2.47 1.51", "Si -2.62 0.00 1.51", "Si -2.62 0.00 -1.51", "Si 1.74 2.47 0.00", "Si -1.75 -2.47 0.00", "Si 0.88 -2.47 1.52", "Si 2.62 0.00 -1.52", "Si 2.62 0.00 1.52", "Si 0.88 -2.47 -1.52", "Si 0.01 0.00 3.03", "Si 0.01 0.00 -3.03"]}}, "run_times": ["r²SCAN relaxation of the host alone in the dipole's cell, with a search for lower electronic states, in our DFT code (576 atoms): 19 s on one H100.", "a search of a defect's sites and shapes, with the learned potential PET-MAD, 2 runs (576 atoms): 280 to 323 s each on 16 vCPUs (AMD EPYC).", "r²SCAN relaxation of the defect in the dipole's cell, with a search for lower electronic states, in our DFT code, 31 runs (576 atoms): 19 to 60 s each on one H100.", "relaxations with a learned potential, and not DFT, 9 runs (576 atoms): 5 to 15 s each on one shared H100.", "r²SCAN relaxation of the host after the guest has left, in the dipole's cell, with a search for lower electronic states, in our DFT code, 8 runs (576 atoms): 19 to 31 s each on one H100.", "HSE06 single point of the defect in the dipole's cell, with a search for lower electronic states, in our DFT code, 6 runs (576 atoms): 30 to 36 s each on one H100.", "HSE06 single point of the host alone in the dipole's cell, with a search for lower electronic states, in our DFT code (576 atoms): 29 s on one H100.", "r²SCAN relaxation of carriers that the clean core traps, in the dipole's cell, with a search for lower electronic states, in our DFT code, 2 runs (576 atoms): 20 to 21 s each on one H100.", "HSE06 single point of carriers that the clean core traps, in the dipole's cell, with a search for lower electronic states, in our DFT code (576 atoms): 29 s on one H100.", "dielectric-dependent r²SCAN hybrid single point of the defect in the dipole's cell, with a search for lower electronic states, in our DFT code (576 atoms): 41 s on one H100.", "dielectric-dependent r²SCAN hybrid single point of the host alone in the dipole's cell, with a search for lower electronic states, in our DFT code (576 atoms): 43 s on one H100.", "r²SCAN relaxation of the host alone in the perfect supercell, with a search for lower electronic states, in our DFT code (576 atoms): 245 s on 16 vCPUs (AMD EPYC).", "r²SCAN relaxation of the defect in the perfect supercell, with a search for lower electronic states, in our DFT code, 10 runs (576 atoms): 19 to 35 s each on one H100.", "HSE06 single point of the defect in the perfect supercell, with a search for lower electronic states, in our DFT code, 3 runs (576 atoms): 31 to 69 s each on one H100.", "HSE06 single point of the host alone in the perfect supercell, with a search for lower electronic states, in our DFT code (576 atoms): 29 s on one H200.", "dielectric-dependent r²SCAN hybrid single point of the defect in the perfect supercell, with a search for lower electronic states, in our DFT code (576 atoms): 39 s on one H100.", "dielectric-dependent r²SCAN hybrid single point of the host alone in the perfect supercell, with a search for lower electronic states, in our DFT code (576 atoms): 36 s on one H200."]}